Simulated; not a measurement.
{"material": "amorphous Si₀.₈Ga₀.₂O₁.₉ on Ge", "family": "amorphous insulators on silicon, germanium and other cubic channels", "design": {"channel": "Ge", "host": "Si", "guest": "Ga", "share": 0.2, "nitrogen": 0}, "what": "one periodic stack of amorphous Si₀.₈Ga₀.₂O₁.₉ and Ge(001), with two interfaces", "formula": "Ga10Ge88O111Si40", "method": "A stack is periodic, with two abrupt interfaces on Ge(001), and has no native oxide, interlayer, hydrogen or fixed charge. The insulator has just enough extra anions to take the electrons of the faces' cut bonds. The insulator was melted and quenched between the faces by the learned potential PET-MAD, with every mass set to 25 u, under restraints that keep the channel whole, its back bonds free of anions, the anions apart and the film unpolarised. Then r²SCAN relaxed it for up to about eight steps at one k-point, with the channel's inner planes held, and lined up the two sides by the potentials at their atoms. The insulator's edges are medians over 6 cells of the glass alone, which PET-MAD quenched and r²SCAN relaxed. They are from PBE0 with 1/ε∞ of exact exchange, in one snapshot of PET-MAD's zero-point and 300 K vibrations. The channel's edges are HSE06's at r²SCAN's lattice, with the valence edge raised as spin–orbit coupling raises r²SCAN's. The code is our DFT code, but for the channel's lattice and spin–orbit shift and the glass's ε∞, which are VASP's.", "check_against_measurements": {"summary": "This method failed its check, against internal photoemission from one group on 12 channels and photoemission from seven groups on silicon. Between channels, a change in the insulator's conduction edge over the channel's valence edge was 0.68 eV off (root mean square), where 0.5 was allowed and predicting no change gives 0.70. A change of insulator was 0.69 eV off for electrons, against 0.64, and 0.87 for holes, against 0.92. Without silica, both were about twice as far off as predicting no change. Against internal photoemission, the conduction edges of insulators other than silica lay 0.5 eV too low on silicon, on average, and 0.5 eV too high on germanium. Barriers for holes were 0.7 eV too high on average, and Al₂O₃'s and HfO₂'s on silicon 0.9 to 2.3 eV too high. Nine of the alloy channels weren't compared, SiGe among them. The channel's gap, which the barrier for electrons subtracts, is unchecked, as are the density, the permittivity and the bonds.", "properties": {}}, "caveats": ["The potential feels no long-range field, and it sets where the ions near the interface end up, and so the interface's dipole. Melting eight pairs again in r²SCAN moved their mean barriers by up to 0.7 eV, and the standard errors leave that out.", "A stack has a gap if r²SCAN gives it over 0.3 eV at its one k-point. The others are averaged in, and the mean is unsound if they are the majority.", "By our own rule, a cell is partly crystallised if its cations' strongest Bragg peak is over half a perfect crystal's. Glassy ones have 0.15 to 0.4 of it, and some lie between.", "The hybrid's gaps of these glasses can miss those of real films by about 2 eV either way. Silica's is 9.9 eV against a measured 8.9 (Afanas'ev and Stesmans, 2000)."], "this_stack": {"electron_barrier_ev": 3.614, "hole_barrier_ev": 3.987, "r2scan_gap_at_one_k_point_ev": 0.446}, "mean_of_all_stacks": {"electron_barrier_ev": 3.318, "hole_barrier_ev": 4.284, "percent_with_a_gap": 90.0}, "partly_crystallised": false, "strongest_bragg_peak_of_the_cations": 0.208, "mean_atom_of_the_channel_faces": {"bonds_to_insulator_anions": 2.0, "bonds_to_insulator_cations": 0.0, "bonds_along_the_face": 0.0, "share_with_under_four_bonds": 0.062}, "largest_force_left_ev_angstrom": 0.12, "quench_ps": 13.8, "structure_from_learned_potential": {"lattice_angstrom": [[11.361, 0.0, 0.0], [0.0, 11.361, 0.0], [0.0, 0.0, 32.414]], "sites_fractional": [["Ge", 0.05, 0.0277, 0.444], ["Ge", 0.2556, 0.2647, 0.4417], ["Ge", 0.0137, 0.4957, 0.4304], ["Ge", 0.2733, 0.7556, 0.443], ["Ge", 0.4666, 0.9749, 0.4335], ["Ge", 0.8079, 0.2799, 0.4484], ["Ge", 0.4923, 0.4597, 0.4432], ["Ge", 0.7602, 0.7532, 0.4319], ["Ge", 0.1398, 0.3712, 0.3884], ["Ge", 0.371, 0.1337, 0.3947], ["Ge", 0.1309, 0.8674, 0.3976], ["Ge", 0.384, 0.6125, 0.3983], ["Ge", 0.6445, 0.3706, 0.3994], ["Ge", 0.8921, 0.1252, 0.4007], ["Ge", 0.6306, 0.8823, 0.3937], ["Ge", 0.8736, 0.6167, 0.3912], ["Ge", 0.0015, 0.2495, 0.3508], ["Ge", 0.2491, 0.0007, 0.3517], ["Ge", 0.9996, 0.7508, 0.3519], ["Ge", 0.2579, 0.5044, 0.3496], ["Ge", 0.5078, 0.2504, 0.3532], ["Ge", 0.757, 0.0087, 0.353], ["Ge", 0.5026, 0.749, 0.3529], ["Ge", 0.7476, 0.4957, 0.3497], ["Ge", 0.125, 0.125, 0.3067], ["Ge", 0.375, 0.375, 0.3067], ["Ge", 0.125, 0.625, 0.3067], ["Ge", 0.375, 0.875, 0.3067], ["Ge", 0.625, 0.125, 0.3067], ["Ge", 0.875, 0.375, 0.3067], ["Ge", 0.625, 0.625, 0.3067], ["Ge", 0.875, 0.875, 0.3067], ["Ge", 0.0, 0.0, 0.2629], ["Ge", 0.25, 0.25, 0.2629], ["Ge", 0.0, 0.5, 0.2629], ["Ge", 0.25, 0.75, 0.2629], ["Ge", 0.5, 0.0, 0.2629], ["Ge", 0.75, 0.25, 0.2629], ["Ge", 0.5, 0.5, 0.2629], ["Ge", 0.75, 0.75, 0.2629], ["Ge", 0.125, 0.375, 0.2191], ["Ge", 0.375, 0.125, 0.2191], ["Ge", 0.125, 0.875, 0.2191], ["Ge", 0.375, 0.625, 0.2191], ["Ge", 0.625, 0.375, 0.2191], ["Ge", 0.875, 0.125, 0.2191], ["Ge", 0.625, 0.875, 0.2191], ["Ge", 0.875, 0.625, 0.2191], ["Ge", 0.0, 0.25, 0.1752], ["Ge", 0.25, 0.0, 0.1752], ["Ge", 0.0, 0.75, 0.1752], ["Ge", 0.25, 0.5, 0.1752], ["Ge", 0.5, 0.25, 0.1752], ["Ge", 0.75, 0.0, 0.1752], ["Ge", 0.5, 0.75, 0.1752], ["Ge", 0.75, 0.5, 0.1752], ["Ge", 0.125, 0.125, 0.1314], ["Ge", 0.375, 0.375, 0.1314], ["Ge", 0.125, 0.625, 0.1314], ["Ge", 0.375, 0.875, 0.1314], ["Ge", 0.625, 0.125, 0.1314], ["Ge", 0.875, 0.375, 0.1314], ["Ge", 0.625, 0.625, 0.1314], ["Ge", 0.875, 0.875, 0.1314], ["Ge", 0.9983, 0.0036, 0.0871], ["Ge", 0.2492, 0.2502, 0.0881], ["Ge", 0.004, 0.5029, 0.0859], ["Ge", 0.2397, 0.7622, 0.0845], ["Ge", 0.5035, 0.9951, 0.0871], ["Ge", 0.7437, 0.2551, 0.0883], ["Ge", 0.5002, 0.4999, 0.0866], ["Ge", 0.7523, 0.7494, 0.088], ["Ge", 0.132, 0.3766, 0.0425], ["Ge", 0.374, 0.1217, 0.0466], ["Ge", 0.1202, 0.903, 0.0357], ["Ge", 0.3689, 0.6281, 0.0466], ["Ge", 0.6294, 0.3781, 0.0409], ["Ge", 0.8687, 0.1307, 0.0473], ["Ge", 0.6339, 0.8744, 0.0434], ["Ge", 0.8796, 0.6348, 0.0432], ["Ge", 0.9766, 0.272, 0.0059], ["Ge", 0.2372, 0.0656, 0.9905], ["Ge", 0.9613, 0.795, 0.9978], ["Ge", 0.2794, 0.4828, 0.0002], ["Ge", 0.4819, 0.2576, 0.0031], ["Ge", 0.7584, 0.0037, 0.9996], ["Ge", 0.5015, 0.7443, 0.0051], ["Ge", 0.7784, 0.4886, 0.9995], ["Si", 0.0355, 0.0326, 0.6995], ["O", 0.2709, 0.7438, 0.9432], ["O", 0.0768, 0.988, 0.6548], ["Si", 0.5567, 0.4227, 0.6535], ["Si", 0.0675, 0.6809, 0.6906], ["Si", 0.5942, 0.1745, 0.6798], ["O", 0.6372, 0.6507, 0.7474], ["Si", 0.8496, 0.4807, 0.8122], ["O", 0.1568, 0.1338, 0.4554], ["O", 0.7852, 0.5701, 0.689], ["O", 0.8603, 0.1022, 0.5547], ["Si", 0.7758, 0.6256, 0.7341], ["O", 0.3075, 0.1454, 0.8875], ["Ga", 0.4873, 0.1384, 0.577], ["O", 0.4208, 0.9779, 0.4851], ["O", 0.6352, 0.9572, 0.8568], ["O", 0.4319, 0.8703, 0.9038], ["O", 0.6773, 0.6743, 0.6314], ["Si", 0.3428, 0.552, 0.7699], ["O", 0.5409, 0.8017, 0.6783], ["O", 0.5949, 0.8842, 0.5234], ["O", 0.1768, 0.8474, 0.6032], ["O", 0.0754, 0.0341, 0.5743], ["Ga", 0.51, 0.6669, 0.7051], ["Si", 0.8707, 0.8361, 0.6953], ["O", 0.5214, 0.6612, 0.9598], ["O", 0.1209, 0.6393, 0.893], ["Ga", 0.6329, 0.6077, 0.9258], ["O", 0.8553, 0.8976, 0.9775], ["O", 0.0325, 0.2274, 0.5282], ["O", 0.685, 0.444, 0.632], ["Si", 0.3915, 0.3951, 0.5753], ["O", 0.1897, 0.0413, 0.8285], ["Si", 0.4547, 0.5849, 0.8517], ["O", 0.7913, 0.562, 0.8479], ["O", 0.3186, 0.2452, 0.6917], ["O", 0.7459, 0.7717, 0.8162], ["O", 0.4105, 0.6572, 0.7472], ["Si", 0.7423, 0.1326, 0.5264], ["O", 0.3477, 0.6091, 0.8826], ["O", 0.2548, 0.8445, 0.7578], ["O", 0.2576, 0.4609, 0.6636], ["Si", 0.9963, 0.0956, 0.5408], ["Si", 0.1547, 0.9875, 0.6131], ["O", 0.7633, 0.2551, 0.4992], ["O", 0.989, 0.453, 0.821], ["O", 0.1415, 0.0364, 0.7327], ["O", 0.093, 0.7912, 0.8133], ["O", 0.8673, 0.5751, 0.607], ["Si", 0.6579, 0.8029, 0.5572], ["Si", 0.0974, 0.595, 0.5161], ["O", 0.4, 0.7728, 0.529], ["O", 0.6225, 0.8627, 0.6007], ["O", 0.3909, 0.3437, 0.9064], ["Si", 0.7053, 0.1807, 0.9224], ["Si", 0.1656, 0.7435, 0.7742], ["O", 0.7377, 0.1671, 0.674], ["O", 0.9097, 0.7381, 0.8769], ["Si", 0.271, 0.9719, 0.7357], ["O", 0.8834, 0.381, 0.9858], ["O", 0.4172, 0.5233, 0.5517], ["O", 0.4032, 0.3905, 0.9924], ["O", 0.1393, 0.5973, 0.6085], ["O", 0.8097, 0.2158, 0.7485], ["O", 0.7775, 0.3564, 0.8126], ["Si", 0.8281, 0.2281, 0.7973], ["Si", 0.8471, 0.2223, 0.7003], ["O", 0.6871, 0.0841, 0.9593], ["Si", 0.6608, 0.5949, 0.5053], ["O", 0.3402, 0.6903, 0.6005], ["O", 0.0095, 0.1959, 0.9603], ["O", 0.6834, 0.731, 0.8927], ["O", 0.3643, 0.0442, 0.7641], ["O", 0.1885, 0.346, 0.4832], ["O", 0.3981, 0.34, 0.4524], ["O", 0.3154, 0.4364, 0.7425], ["O", 0.0905, 0.5887, 0.465], ["O", 0.5561, 0.9051, 0.7679], ["O", 0.4231, 0.9946, 0.5646], ["Si", 0.0303, 0.3269, 0.8396], ["Ga", 0.1203, 0.9119, 0.8455], ["O", 0.466, 0.3917, 0.6174], ["Si", 0.5061, 0.0376, 0.7625], ["O", 0.9843, 0.3278, 0.8877], ["Si", 0.0608, 0.3456, 0.504], ["O", 0.1663, 0.2808, 0.8409], ["O", 0.8384, 0.5434, 0.7679], ["O", 0.3801, 0.853, 0.4171], ["O", 0.5437, 0.1152, 0.8034], ["Ga", 0.8463, 0.9081, 0.5032], ["O", 0.8015, 0.8063, 0.5472], ["O", 0.0082, 0.6894, 0.5346], ["O", 0.9322, 0.9475, 0.7164], ["O", 0.2306, 0.6287, 0.5272], ["O", 0.0849, 0.8715, 0.897], ["O", 0.8868, 0.3562, 0.6888], ["O", 0.071, 0.12, 0.8894], ["O", 0.8766, 0.8261, 0.4569], ["Si", 0.7606, 0.5623, 0.6391], ["Si", 0.0275, 0.7435, 0.9045], ["O", 0.6681, 0.316, 0.9345], ["O", 0.0257, 0.5465, 0.6888], ["O", 0.5121, 0.7129, 0.836], ["O", 0.5685, 0.3129, 0.6854], ["O", 0.0002, 0.7205, 0.953], ["O", 0.1164, 0.3482, 0.7125], ["O", 0.5565, 0.0994, 0.7205], ["O", 0.4201, 0.5108, 0.8115], ["Si", 0.4542, 0.9088, 0.5275], ["O", 0.2604, 0.08, 0.6171], ["Si", 0.0192, 0.4057, 0.6816], ["O", 0.5564, 0.5139, 0.882], ["O", 0.5113, 0.532, 0.6788], ["O", 0.2356, 0.5179, 0.9497], ["Si", 0.6373, 0.0875, 0.8392], ["O", 0.2667, 0.9788, 0.9469], ["O", 0.6161, 0.1748, 0.8806], ["O", 0.7653, 0.1217, 0.8213], ["O", 0.8388, 0.1615, 0.907], ["O", 0.9648, 0.2267, 0.8116], ["O", 0.9657, 0.7604, 0.6688], ["O", 0.2504, 0.4011, 0.5853], ["O", 0.9932, 0.0036, 0.4992], ["O", 0.7922, 0.5519, 0.5158], ["O", 0.5069, 0.1288, 0.6409], ["O", 0.6194, 0.6669, 0.5473], ["Ga", 0.5585, 0.8326, 0.8751], ["Si", 0.6473, 0.8061, 0.646], ["Si", 0.3493, 0.8631, 0.9434], ["Si", 0.3484, 0.2199, 0.9276], ["O", 0.6606, 0.6894, 0.467], ["Si", 0.7875, 0.7033, 0.8564], ["O", 0.6357, 0.1427, 0.5568], ["O", 0.7617, 0.8715, 0.6658], ["O", 0.9699, 0.1557, 0.6928], ["Si", 0.2575, 0.3679, 0.7027], ["Ga", 0.8719, 0.6361, 0.5557], ["O", 0.227, 0.6195, 0.7877], ["O", 0.0596, 0.3867, 0.6335], ["Si", 0.1873, 0.1489, 0.8606], ["Si", 0.2451, 0.6248, 0.9169], ["O", 0.1946, 0.7168, 0.6705], ["O", 0.3273, 0.9712, 0.6903], ["Si", 0.1768, 0.4622, 0.6217], ["O", 0.8281, 0.7569, 0.7339], ["O", 0.0531, 0.4637, 0.5315], ["O", 0.9553, 0.3697, 0.4653], ["Si", 0.2121, 0.7187, 0.6207], ["O", 0.7472, 0.0296, 0.4915], ["O", 0.2441, 0.208, 0.9632], ["O", 0.5698, 0.4935, 0.4896], ["O", 0.4194, 0.2701, 0.5542], ["Ga", 0.3466, 0.1099, 0.6628], ["Si", 0.3532, 0.6522, 0.552], ["O", 0.4683, 0.1815, 0.9538], ["Ga", 0.6089, 0.768, 0.7868], ["O", 0.4196, 0.8676, 0.9873], ["Si", 0.9748, 0.2029, 0.912], ["Ga", 0.5461, 0.3542, 0.9009], ["O", 0.7575, 0.5497, 0.9509], ["O", 0.0724, 0.7152, 0.7384]]}, "structure_after_r2scan": {"lattice_angstrom": [[11.361, 0.0, 0.0], [0.0, 11.361, 0.0], [0.0, 0.0, 32.414]], "sites_fractional": [["Ge", 0.0432, 0.021, 0.442], ["Ge", 0.2468, 0.2654, 0.4399], ["Ge", 0.0098, 0.4948, 0.4308], ["Ge", 0.2704, 0.7655, 0.4496], ["Ge", 0.4625, 0.9686, 0.4345], ["Ge", 0.8035, 0.2771, 0.4483], ["Ge", 0.4851, 0.4621, 0.4424], ["Ge", 0.7551, 0.7476, 0.4319], ["Ge", 0.1349, 0.3743, 0.3874], ["Ge", 0.3707, 0.1299, 0.3954], ["Ge", 0.1306, 0.8616, 0.3963], ["Ge", 0.3737, 0.6201, 0.3992], ["Ge", 0.6398, 0.3719, 0.3986], ["Ge", 0.8862, 0.1241, 0.3997], ["Ge", 0.6272, 0.8779, 0.3938], ["Ge", 0.8721, 0.616, 0.3909], ["Ge", 0.9993, 0.2479, 0.3507], ["Ge", 0.2471, 0.999, 0.352], ["Ge", 0.9989, 0.75, 0.3513], ["Ge", 0.2595, 0.5055, 0.3496], ["Ge", 0.5054, 0.2485, 0.3533], ["Ge", 0.7535, 0.0057, 0.3529], ["Ge", 0.4986, 0.7461, 0.353], ["Ge", 0.747, 0.4944, 0.3494], ["Ge", 0.125, 0.125, 0.3067], ["Ge", 0.375, 0.375, 0.3067], ["Ge", 0.125, 0.625, 0.3067], ["Ge", 0.375, 0.875, 0.3067], ["Ge", 0.625, 0.125, 0.3067], ["Ge", 0.875, 0.375, 0.3067], ["Ge", 0.625, 0.625, 0.3067], ["Ge", 0.875, 0.875, 0.3067], ["Ge", 0.0, 0.0, 0.2629], ["Ge", 0.25, 0.25, 0.2629], ["Ge", 0.0, 0.5, 0.2629], ["Ge", 0.25, 0.75, 0.2629], ["Ge", 0.5, 0.0, 0.2629], ["Ge", 0.75, 0.25, 0.2629], ["Ge", 0.5, 0.5, 0.2629], ["Ge", 0.75, 0.75, 0.2629], ["Ge", 0.125, 0.375, 0.2191], ["Ge", 0.375, 0.125, 0.2191], ["Ge", 0.125, 0.875, 0.2191], ["Ge", 0.375, 0.625, 0.2191], ["Ge", 0.625, 0.375, 0.2191], ["Ge", 0.875, 0.125, 0.2191], ["Ge", 0.625, 0.875, 0.2191], ["Ge", 0.875, 0.625, 0.2191], ["Ge", 0.0, 0.25, 0.1752], ["Ge", 0.25, 0.0, 0.1752], ["Ge", 0.0, 0.75, 0.1752], ["Ge", 0.25, 0.5, 0.1752], ["Ge", 0.5, 0.25, 0.1752], ["Ge", 0.75, 0.0, 0.1752], ["Ge", 0.5, 0.75, 0.1752], ["Ge", 0.75, 0.5, 0.1752], ["Ge", 0.125, 0.125, 0.1314], ["Ge", 0.375, 0.375, 0.1314], ["Ge", 0.125, 0.625, 0.1314], ["Ge", 0.375, 0.875, 0.1314], ["Ge", 0.625, 0.125, 0.1314], ["Ge", 0.875, 0.375, 0.1314], ["Ge", 0.625, 0.625, 0.1314], ["Ge", 0.875, 0.875, 0.1314], ["Ge", 0.9972, 0.003, 0.0875], ["Ge", 0.2485, 0.2502, 0.0882], ["Ge", 0.003, 0.5036, 0.0861], ["Ge", 0.2399, 0.7619, 0.0848], ["Ge", 0.5022, 0.9948, 0.0875], ["Ge", 0.7432, 0.2553, 0.0885], ["Ge", 0.4991, 0.4992, 0.0868], ["Ge", 0.7508, 0.7504, 0.0883], ["Ge", 0.1297, 0.3755, 0.042], ["Ge", 0.3739, 0.1212, 0.0467], ["Ge", 0.117, 0.9004, 0.0357], ["Ge", 0.3672, 0.6264, 0.0463], ["Ge", 0.627, 0.3767, 0.0405], ["Ge", 0.8675, 0.1301, 0.0473], ["Ge", 0.6308, 0.8739, 0.0429], ["Ge", 0.8764, 0.6342, 0.0431], ["Ge", 0.9739, 0.2713, 0.0058], ["Ge", 0.2381, 0.0576, 0.9919], ["Ge", 0.9579, 0.7938, 0.9981], ["Ge", 0.277, 0.4809, 0.0003], ["Ge", 0.4777, 0.2572, 0.0029], ["Ge", 0.7565, 0.003, 0.0003], ["Ge", 0.4979, 0.7435, 0.0049], ["Ge", 0.775, 0.4881, 0.9998], ["Si", 0.0244, 0.0246, 0.6974], ["O", 0.2631, 0.74, 0.9439], ["O", 0.0656, 0.9782, 0.6529], ["Si", 0.5454, 0.4138, 0.6541], ["Si", 0.054, 0.6734, 0.6907], ["Si", 0.5838, 0.167, 0.6803], ["O", 0.6252, 0.6438, 0.7469], ["Si", 0.8395, 0.4739, 0.8105], ["O", 0.145, 0.133, 0.4495], ["O", 0.7719, 0.5631, 0.6877], ["O", 0.8535, 0.0895, 0.5532], ["Si", 0.7632, 0.6189, 0.7329], ["O", 0.295, 0.1417, 0.8886], ["Ga", 0.4813, 0.1317, 0.5775], ["O", 0.4089, 0.9633, 0.4855], ["O", 0.6281, 0.9493, 0.8566], ["O", 0.4221, 0.8645, 0.9027], ["O", 0.6652, 0.6661, 0.6295], ["Si", 0.3296, 0.5453, 0.7698], ["O", 0.529, 0.7927, 0.6769], ["O", 0.5882, 0.8762, 0.522], ["O", 0.1707, 0.8381, 0.6026], ["O", 0.0703, 0.0245, 0.5724], ["Ga", 0.4981, 0.6594, 0.7048], ["Si", 0.8582, 0.829, 0.6939], ["O", 0.5161, 0.6608, 0.9593], ["O", 0.1126, 0.6352, 0.8934], ["Ga", 0.6258, 0.6024, 0.9256], ["O", 0.8546, 0.8988, 0.978], ["O", 0.0229, 0.219, 0.5263], ["O", 0.672, 0.4351, 0.6312], ["Si", 0.3823, 0.3857, 0.5763], ["O", 0.181, 0.036, 0.8289], ["Si", 0.4438, 0.5805, 0.8513], ["O", 0.7816, 0.5547, 0.8465], ["O", 0.3068, 0.2371, 0.6918], ["O", 0.738, 0.7652, 0.8155], ["O", 0.3971, 0.6489, 0.7464], ["Si", 0.7357, 0.1248, 0.5252], ["O", 0.3384, 0.608, 0.8826], ["O", 0.2421, 0.8376, 0.7567], ["O", 0.246, 0.4529, 0.6641], ["Si", 0.9901, 0.0868, 0.5395], ["Si", 0.147, 0.9784, 0.6121], ["O", 0.7589, 0.2483, 0.4987], ["O", 0.979, 0.4463, 0.819], ["O", 0.1302, 0.0288, 0.7306], ["O", 0.082, 0.7875, 0.813], ["O", 0.8546, 0.565, 0.6057], ["Si", 0.6517, 0.7959, 0.5562], ["Si", 0.092, 0.5874, 0.5175], ["O", 0.3961, 0.7637, 0.5328], ["O", 0.6124, 0.8552, 0.5993], ["O", 0.3773, 0.3399, 0.9072], ["Si", 0.695, 0.1769, 0.9223], ["Si", 0.1526, 0.7379, 0.7738], ["O", 0.7267, 0.1586, 0.6739], ["O", 0.9006, 0.7296, 0.8766], ["Si", 0.2597, 0.965, 0.7349], ["O", 0.8804, 0.3811, 0.9865], ["O", 0.4122, 0.5139, 0.5537], ["O", 0.402, 0.3909, 0.9915], ["O", 0.1277, 0.5888, 0.6088], ["O", 0.8043, 0.203, 0.7479], ["O", 0.7675, 0.3497, 0.8104], ["Si", 0.8185, 0.2204, 0.7966], ["Si", 0.8376, 0.2134, 0.6995], ["O", 0.6813, 0.0827, 0.9603], ["Si", 0.6552, 0.5884, 0.5038], ["O", 0.3309, 0.6771, 0.6031], ["O", 0.0013, 0.1959, 0.9596], ["O", 0.6748, 0.7237, 0.8917], ["O", 0.3519, 0.0371, 0.7638], ["O", 0.1814, 0.3386, 0.4832], ["O", 0.3877, 0.3442, 0.4493], ["O", 0.3026, 0.4281, 0.7431], ["O", 0.0864, 0.5837, 0.4663], ["O", 0.5431, 0.8973, 0.7677], ["O", 0.4181, 0.9882, 0.565], ["Si", 0.0205, 0.3216, 0.8388], ["Ga", 0.109, 0.9076, 0.8455], ["O", 0.4524, 0.3776, 0.6193], ["Si", 0.4939, 0.0301, 0.7629], ["O", 0.9763, 0.3259, 0.887], ["Si", 0.0532, 0.3389, 0.5035], ["O", 0.1566, 0.2756, 0.8402], ["O", 0.8274, 0.5371, 0.7664], ["O", 0.369, 0.8558, 0.4158], ["O", 0.5314, 0.1062, 0.8041], ["Ga", 0.8401, 0.9034, 0.503], ["O", 0.7953, 0.8003, 0.5467], ["O", 0.0027, 0.6819, 0.5358], ["O", 0.92, 0.9411, 0.7144], ["O", 0.2256, 0.6184, 0.5289], ["O", 0.0734, 0.8669, 0.8968], ["O", 0.8751, 0.3485, 0.6888], ["O", 0.0592, 0.1165, 0.8888], ["O", 0.8711, 0.8181, 0.4577], ["Si", 0.7478, 0.5537, 0.6379], ["Si", 0.0176, 0.7381, 0.9045], ["O", 0.6556, 0.312, 0.9343], ["O", 0.0131, 0.5387, 0.6892], ["O", 0.5032, 0.7067, 0.8352], ["O", 0.5595, 0.3055, 0.6865], ["O", 0.9903, 0.7165, 0.9531], ["O", 0.1043, 0.3404, 0.7127], ["O", 0.5448, 0.0925, 0.7209], ["O", 0.4069, 0.5056, 0.8116], ["Si", 0.4476, 0.8997, 0.5286], ["O", 0.2511, 0.0725, 0.6167], ["Si", 0.0075, 0.3981, 0.6817], ["O", 0.5445, 0.5094, 0.8821], ["O", 0.5011, 0.5251, 0.6783], ["O", 0.2292, 0.5144, 0.95], ["Si", 0.6271, 0.0803, 0.8394], ["O", 0.2596, 0.9741, 0.947], ["O", 0.607, 0.1656, 0.881], ["O", 0.7537, 0.1153, 0.8207], ["O", 0.829, 0.1615, 0.9069], ["O", 0.9542, 0.2195, 0.8119], ["O", 0.953, 0.7515, 0.668], ["O", 0.2406, 0.3934, 0.5855], ["O", 0.9882, 0.9975, 0.4974], ["O", 0.7882, 0.5482, 0.5131], ["O", 0.4978, 0.1222, 0.6409], ["O", 0.6156, 0.6596, 0.5459], ["Ga", 0.5491, 0.8256, 0.8744], ["Si", 0.6351, 0.7975, 0.6446], ["Si", 0.3425, 0.8586, 0.9431], ["Si", 0.3379, 0.2152, 0.9286], ["O", 0.6507, 0.6804, 0.4647], ["Si", 0.7788, 0.6958, 0.8555], ["O", 0.6284, 0.1354, 0.5553], ["O", 0.7494, 0.8633, 0.6643], ["O", 0.9601, 0.1483, 0.6898], ["Si", 0.2455, 0.3596, 0.7032], ["Ga", 0.8639, 0.6292, 0.555], ["O", 0.2137, 0.6137, 0.7871], ["O", 0.0486, 0.3788, 0.6337], ["Si", 0.1769, 0.1446, 0.8607], ["Si", 0.2368, 0.6218, 0.9172], ["O", 0.1815, 0.7091, 0.671], ["O", 0.3185, 0.9635, 0.6899], ["Si", 0.1662, 0.4538, 0.622], ["O", 0.8142, 0.7508, 0.7325], ["O", 0.0453, 0.4555, 0.5316], ["O", 0.9497, 0.3645, 0.4641], ["Si", 0.2015, 0.7093, 0.6213], ["O", 0.7402, 0.0231, 0.4897], ["O", 0.2375, 0.2014, 0.9654], ["O", 0.5633, 0.4862, 0.4894], ["O", 0.4114, 0.2619, 0.5545], ["Ga", 0.3368, 0.1026, 0.6627], ["Si", 0.3469, 0.6423, 0.5545], ["O", 0.4599, 0.1787, 0.9538], ["Ga", 0.6011, 0.7621, 0.7862], ["O", 0.4151, 0.8655, 0.9864], ["Si", 0.9651, 0.2016, 0.9117], ["Ga", 0.5318, 0.3528, 0.9025], ["O", 0.7498, 0.5433, 0.9505], ["O", 0.0575, 0.7097, 0.7384]]}, "definitions": "The barrier for holes is the channel's valence edge less the insulator's, and that for electrons is the insulator's conduction edge less the channel's. By our own rule, the glass's valence edge passes over one filled level for every 20 anions, which in oxides usually puts it 0.2 to 0.7 eV under the highest, and with nitrogen can put it further. Its conduction edge passes over up to as many empty levels that are spread over fewer than ten atoms.", "run_times": ["r²SCAN and HSE06 on the channel's crystal in our DFT code (8 atoms): 44 s on 16 vCPUs (Intel Xeon).", "melt, quench and vibrations of the glass with PET-MAD, 6 runs (116 atoms): 928 to 2,333 s each on 4 vCPUs (AMD EPYC, Intel Xeon).", "r²SCAN relaxation of the glass in our DFT code, 6 runs (116 atoms): 116 to 770 s each on 16 vCPUs (AMD EPYC, Intel Xeon).", "levels of the glass in our DFT code, once with HSE06 and twice with dielectric-dependent PBE0, 6 runs (116 atoms): 387 to 1,150 s each on 16 vCPUs (AMD EPYC, Intel Xeon).", "melt and quench of the insulator on the channel with PET-MAD, 10 runs (249 atoms): 586 to 1,186 s each on 16 vCPUs (Intel Xeon).", "r²SCAN relaxation of the stack in our DFT code, 10 runs (249 atoms): 223 to 527 s each on 16 vCPUs (AMD EPYC, Intel Xeon)."]}